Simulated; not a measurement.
{"formula": "C17H11Cl2N3O", "space_group": "P-1", "property": "effective masses", "method": {"name": "r²SCAN+rVV10 without spin–orbit coupling or phonons, as the bare bands' conductivity masses, averaged over each edge's carriers at 300 K", "program": "The DFT code and BoltzTraP2 26.3.1"}, "notes": ["A carrier's mass is the harmonic mean over directions.", "The distance to the next band is the least at one k-point, among the states within 0.1 eV of the edge.", "A density-of-states mass gives the effective density of states at 300 K, and can lie under the conductivity mass where a band isn't parabolic.", "Coordinates of k are in the reciprocal axes of the conventional cell.", "The remaining notes are on the crystal's structure and ground state.", "In a crystal of molecules, the gap in r²SCAN+rVV10 was typically 35 to 45% narrower than by G₀W₀ in our tests."], "caution": "Some of these results are doubtful; see the notes after them.", "values": {"electron_mass_mₑ": 4.9, "electron_masses_by_direction_mₑ": {"at 19° from [10−1]": 2.0, "at 20° from the normal to the ac plane": 11, "at 27° from [101]": 49}, "electron_density_of_states_mass_mₑ": 7.6, "effective_density_of_conduction_states_at_300_K_per_cm3": 5.2e+20, "conduction_bottom_at": "zone-boundary point k = (0, 0.5, 0)", "distance_to_the_next_conduction_band_eV": 0.02, "hole_mass_mₑ": 4.2, "hole_masses_by_direction_mₑ": {"at 32° from a": 2.4, "at 19° from [111]": 5.8, "at 20° from the normal to the ac plane": 8.3}, "hole_density_of_states_mass_mₑ": 3.3, "effective_density_of_valence_states_at_300_K_per_cm3": 1.5e+20, "valence_top_at": "zone-boundary point k = (0.5, 0, 0)", "distance_to_the_next_valence_band_eV": 0.02}, "structure": {"cell": {"a": 5.466, "b": 11.432, "c": 12.229, "alpha": 77.45, "beta": 91.52, "gamma": 88.16}, "sites": [["C", "2i", 0.0375, 0.1788, 0.2836], ["C", "2i", 0.1088, 0.4798, 0.1736], ["C", "2i", 0.1324, 0.6944, 0.5309], ["C", "2i", 0.1227, 0.8732, 0.6236], ["C", "2i", 0.2028, 0.1068, 0.2471], ["C", "2i", 0.1909, 0.6321, 0.8111], ["C", "2i", 0.241, 0.6333, 0.4572], ["C", "2i", 0.2377, 0.7967, 0.5539], ["C", "2i", 0.282, 0.924, 0.9401], ["C", "2i", 0.3052, 0.2265, 0.057], ["C", "2i", 0.3397, 0.831, 0.0318], ["C", "2i", 0.3574, 0.1331, 0.1512], ["C", "2i", 0.4334, 0.2251, 0.5698], ["C", "2i", 0.459, 0.6732, 0.409], ["C", "2i", 0.4352, 0.9423, 0.8501], ["C", "2i", 0.455, 0.8358, 0.5026], ["C", "2i", 0.4545, 0.2444, 0.9658], ["H", "2i", 0.0377, 0.3368, 0.4316], ["H", "2i", 0.1593, 0.5549, 0.4375], ["H", "2i", 0.1226, 0.9828, 0.9391], ["H", "2i", 0.1443, 0.2851, 0.0523], ["H", "2i", 0.2168, 0.5585, 0.1534], ["H", "2i", 0.2194, 0.0158, 0.2976], ["H", "2i", 0.2645, 0.1943, 0.6084], ["H", "2i", 0.3709, 0.6687, 0.8113], ["H", "2i", 0.3923, 0.0153, 0.7786], ["H", "2i", 0.4085, 0.3161, 0.894], ["H", "2i", 0.4602, 0.0861, 0.4797], ["O", "2i", 0.1612, 0.9807, 0.6057], ["N", "2i", 0.0114, 0.303, 0.2356], ["N", "2i", 0.1351, 0.5198, 0.8517], ["N", "2i", 0.207, 0.3751, 0.2265], ["Cl", "2i", 0.1555, 0.81, 0.1477], ["Cl", "2i", 0.3967, 0.4051, 0.6787]], "relaxed_in": "r²SCAN+rVV10", "starting_structure": "a measured one from the Crystallography Open Database"}, "ground_state": {"method": "r²SCAN+rVV10", "program": "dft", "energy_above_hull_meV_per_atom": 354, "magnetic_order": "none"}, "notes_on_the_results": {"notes": ["A check of the slopes at some points suggests that the interpolation makes the electrons about 9% too heavy.", "The remaining notes are on the crystal's structure and ground state.", "Its volume ends 8% smaller than in the measured structure from which it began. The calculation leaves out thermal and zero-point expansion."], "on_the_method": {"known_error": "We have no test on crystals of molecules or on bands as narrow as its electrons' and holes', whose masses depend strongly on the functional, and whose real carriers often hop as small polarons."}}, "run_times": {"this_property": ["r²SCAN+rVV10 single point with band energies, 6 runs (68 atoms, 16 k-points): from 14 s (bands at 1 k-point) to 98 s (bands at 286 k-points) on 16 vCPUs (Intel Xeon), summing to 6.6 min.", "BoltzTraP2, band interpolation and Boltzmann transport (68 atoms, 6 bands, 554 irreducible k-points): 6 s on 4 vCPUs (AMD EPYC).", "Together these used 1.8 vCPU-hours."]}}